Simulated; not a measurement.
{"formula": "ScPaCl6", "space_group": "C2/m", "property": "a calculation that gave no result", "of": {"calculation": "a fit to the energies of spin orders", "settings": {"transition": "Néel"}}, "method": {"name": "a fit to the energies of spin orders, for the crystal as relaxed in r²SCAN+rVV10", "program": "The DFT code for the ground state"}, "notes": ["The remaining notes are on the crystal's structure and ground state.", "Few compounds of Pa have been made, so a missing competing phase is likelier than usual.", "A partly filled 5f shell has several states in r²SCAN, and a calculation can end in one that is up to 0.1 eV per atom above the lowest, with another gap and another ranking of the magnetic orders.", "r²SCAN puts the filled 5f levels of protactinium too high and the empty ones too low, so the real gap may be much wider than r²SCAN's, as it was by 1.5 to 2 eV in our tests of three dioxides.", "r²SCAN+rVV10 can choose the wrong magnetic order, or give one to a crystal that really has none."], "caution": "The crystal's structure or ground state is in some doubt; see the notes after the results.", "structure": {"cell": {"a": 6.478, "b": 11.006, "c": 6.453, "beta": 108.27}, "sites": [["Sc", "2a", 0, 0, 0], ["Pa", "2d", 0, 0.5, 0.5], ["Cl", "4i", 0.2487, 0, 0.7639], ["Cl", "8j", 0.2294, 0.1637, 0.2399]], "relaxed_in": "r²SCAN+rVV10", "starting_structure": "a calculated one from the Alexandria database"}, "ground_state": {"method": "r²SCAN+rVV10", "program": "dft", "energy_above_hull_meV_per_atom": 66, "magnetic_order": "antiferromagnetic"}, "notes_on_the_results": {"notes": ["The calculation in r²SCAN+rVV10 gave no ordering temperature. The couplings were to be fitted to the energies of collinear orders. 15 runs were made, in cells of up to 32 atoms, of which 6 are left out, for moments that changed their sizes or directions. The k-meshes have 24 to 84 points. That leaves too few to fix the couplings, so there are no values. Spins that turn over or change size with their order don't follow a Heisenberg model.", "The remaining notes are on the crystal's structure and ground state.", "The ground state's moments on protactinium are the spins alone, without the orbital moments that spin–orbit coupling brings. The real moments on protactinium, and their order, may be quite different, or they may vanish."]}, "run_times": {"this_calculation": ["r²SCAN+rVV10 single point, 13 runs (spin-polarised): from 9 s (16 atoms, 48 k-points) to 44 s (32 atoms, 24 k-points) on 16 vCPUs (Intel Xeon), summing to 4.4 min.", "r²SCAN+rVV10 single point, 2 runs (8 atoms, 84 k-points, spin-polarised): 12 to 13 s each on 4 vCPUs (Intel Xeon).", "Together these used 72 vCPU-minutes."]}}